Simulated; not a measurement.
{"formula": "NaCdAs", "space_group": "Pnma", "property": "Seebeck coefficient against doping and temperature", "of": {"carriers": "holes"}, "method": {"name": "Boltzmann equation at a constant relaxation time, on r²SCAN's bands with spin–orbit coupling", "program": "The DFT code and BoltzTraP2 26.3.1", "known_error": "In our tests on six undoped semimetals at 300 K, it had the wrong sign in four, and missed the measured coefficients by 9 to 177 μV/K. In later tests with the DFT code on ScAs and WSi₂, whose bands overlap by over 1 eV, it had the right signs, and missed their small coefficients by up to 7 μV/K. In our tests on 18 doped crystals with gaps under 1 eV in r²SCAN, it missed 76 measured coefficients by 24 μV/K in the median, and nine in ten by under 100."}, "notes": ["BoltzTraP2 interpolated the bands from 113 k-points that symmetry leaves distinct, and misses further points near the edges by about 7 meV.", "The undoped values hang on the gap, and the coefficient above all on the assumption that electrons and holes have the same relaxation time.", "Each mass is that of one parabolic band with as many holes and the same conductivity or Seebeck coefficient. Those are of the holes alone, and count the undoped crystal's own among them.", "The values without an axis are for grains of all orientations side by side.", "While one sign of carrier conducts, the coefficient depends on how the relaxation time changes with energy, and not on its length. The second set of values has scattering in proportion to the density of states, which in doped crystals missed measurements by more, nearly always falling short, and sometimes had the wrong sign.", "Doping only moves the Fermi level in the static crystal's bands, which is crude at 10²¹ per cm³. Phonon drag and polarons are left out, and whether the crystal can be so doped or so heated isn't calculated."], "caution": "Some of these results are doubtful; see the notes after them.", "structure": {"cell": {"a": 7.549, "b": 4.461, "c": 8.071}, "sites": [["Na", "4c", 0.018, 0.25, 0.1741], ["Cd", "4c", 0.1507, 0.25, 0.5749], ["As", "4c", 0.2782, 0.25, 0.8912]], "relaxed_in": "r²SCAN", "starting_structure": "a measured one from the Crystallography Open Database"}, "values": {"net_doping_per_cm3": [1e+18, 1e+19, 1e+20, 1e+21], "seebeck_coefficient_microvolt_per_K": {"300 K": [-19, 215, 131, 44], "600 K": [-68, 91, 205, 83], "900 K": [-77, -10, 228, 116]}, "seebeck_coefficient_with_scattering_by_density_of_states_microvolt_per_K": {"300 K": [-67, -180, -78, 14], "600 K": [-17, -62, -183, 17], "900 K": [-16, -30, -122, -47]}, "seebeck_coefficient_by_axis_microvolt_per_K": {"a": {"300 K": [-5, 216, 127, 37], "600 K": [-53, 108, 198, 72], "900 K": [-60, 12, 220, 102]}, "b": {"300 K": [-16, 214, 130, 43], "600 K": [-64, 93, 205, 86], "900 K": [-73, -3, 231, 124]}, "c": {"300 K": [-36, 218, 138, 51], "600 K": [-86, 69, 214, 91], "900 K": [-96, -35, 231, 119]}}, "conductivity_over_relaxation_time_1e18_per_ohm_m_s": {"300 K": [0.25, 0.44, 3.3, 28], "600 K": [0.93, 0.76, 3.2, 28], "900 K": [2.0, 1.6, 3.3, 26]}, "conductivity_over_relaxation_time_by_axis_1e18_per_ohm_m_s": {"a": {"300 K": [0.25, 0.47, 3.4, 26], "600 K": [0.82, 0.73, 3.3, 25], "900 K": [1.6, 1.4, 3.1, 23]}, "b": {"300 K": [0.29, 0.52, 3.8, 32], "600 K": [1.1, 0.87, 3.7, 32], "900 K": [2.2, 1.8, 3.8, 31]}, "c": {"300 K": [0.22, 0.34, 2.7, 27], "600 K": [0.91, 0.69, 2.8, 27], "900 K": [2.1, 1.6, 3.0, 26]}}, "undoped_seebeck_coefficient_microvolt_per_K": {"300 K": -76, "600 K": -80, "900 K": -83}, "undoped_seebeck_coefficient_with_scattering_by_density_of_states_microvolt_per_K": {"300 K": -29, "600 K": -11, "900 K": -14}, "undoped_seebeck_coefficient_by_axis_microvolt_per_K": {"a": {"300 K": -68, "600 K": -67, "900 K": -66}, "b": {"300 K": -77, "600 K": -76, "900 K": -79}, "c": {"300 K": -84, "600 K": -96, "900 K": -100}}, "undoped_conductivity_over_relaxation_time_1e18_per_ohm_m_s": {"300 K": 0.35, "600 K": 1.0, "900 K": 2.0}, "undoped_conductivity_over_relaxation_time_by_axis_1e18_per_ohm_m_s": {"a": {"300 K": 0.33, "600 K": 0.9, "900 K": 1.7}, "b": {"300 K": 0.4, "600 K": 1.2, "900 K": 2.2}, "c": {"300 K": 0.32, "600 K": 1.0, "900 K": 2.2}}, "undoped_carriers_of_each_sign_per_cm3": {"300 K": 3.5e+17, "600 K": 2e+18, "900 K": 5.6e+18}, "fermi_level_below_the_valence_band_top_eV": {"300 K": [-0.06, 0.0, 0.09, 0.31], "600 K": [-0.15, -0.08, 0.06, 0.29], "900 K": [-0.23, -0.17, 0.0, 0.27]}, "conductivity_mass_in_electron_masses": {"300 K": [0.65, 0.71, 0.85, 1.0], "600 K": [0.83, 0.84, 0.88, 1.0], "900 K": [0.92, 0.92, 0.94, 1.1]}, "seebeck_mass_in_electron_masses": {"300 K": [0.72, 0.81, 1.1, 1.5], "600 K": [1.1, 1.1, 1.2, 1.5], "900 K": [1.2, 1.2, 1.3, 1.4]}, "highest_power_factor_over_relaxation_time_1e10_W_per_m_K2_s": {"300 K": 5.9, "600 K": 19, "900 K": 36}, "doping_at_that_power_factor_per_cm3": {"300 K": 2e+20, "600 K": 8e+20, "900 K": 9e+20}, "seebeck_coefficient_at_that_power_factor_microvolt_per_K": {"300 K": 107, "600 K": 94, "900 K": 122}, "with_a_coefficient_of_at_least_100_microvolt_per_K": {"highest_power_factor_over_relaxation_time_1e10_W_per_m_K2_s": {"600 K": 19}, "doping_at_that_power_factor_per_cm3": {"600 K": 7e+20}, "seebeck_coefficient_at_that_power_factor_microvolt_per_K": {"600 K": 101}}, "gap_of_these_bands_eV": 0.0}, "ground_state": {"method": "r²SCAN", "program": "dft", "energy_above_hull_meV_per_atom": 0, "magnetic_order": "none"}, "notes_on_the_results": {"notes": ["The undoped crystal's own electrons and holes change the coefficient by 10 μV/K or more up to 10¹⁹ per cm³ at 300 K, up to 10¹⁹ at 600 K and up to 10²⁰ at 900 K, and the second set's often at heavier doping and lower temperature too. Those values, of which some even have their sign reversed, hang on the gap, and on giving electrons and holes the same relaxation time. r²SCAN can close a real gap. HSE06 gives these bands a gap of 0.14 eV.", "The bands have next to no gap or overlap, against a gap of 0.09 eV without spin–orbit coupling. A narrow gap or an overlap can change much with the method, and these results with it.", "Within 0.3 eV of their top, the valence bands have maxima at Γ (one valley) and at Γ (one valley, 0.08 eV lower).", "The highest power factor is sought among the dopings of 10¹⁷ to 10²¹ per cm³ that give the coefficient the carriers' own sign, and leave the Fermi level within 0.5 eV of the gap. At 600 K its coefficient is under 100 μV/K in size, so the carriers' own conduction of heat would leave a poor thermoelectric.", "The remaining notes are on the crystal's structure and ground state.", "Learned potentials relaxed some other structures of this formula and put them higher, and DFT didn't calculate them, so one may still be lower.", "In r²SCAN, a gap as narrow as this crystal's is often half the real one, or less."]}, "run_times": {"this_property": ["r²SCAN+SOC single point with band energies, 4 runs (12 atoms, 192 k-points): from 34 s (bands at 36 k-points) to 57 s (bands at 56 k-points) on 16 vCPUs, summing to 2.8 min.", "BoltzTraP2, band interpolation and Boltzmann transport (12 atoms, 8 bands, 113 irreducible k-points): 6 s on 4 vCPUs (AMD EPYC).", "BoltzTraP2, band interpolation and search for valleys (12 atoms, 8 bands, 113 irreducible k-points): 5 s on 4 vCPUs (AMD EPYC).", "Together these used 46 vCPU-minutes."]}}